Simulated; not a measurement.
{"formula": "Fe3Al2Ge3", "space_group": "P-1", "property": "relaxed structure and formation energy", "method": {"name": "r²SCAN", "program": "dft", "known_error": "On magnetic metals in our tests, it missed measured formation enthalpies by 0.08 eV per atom and volumes by 2% on average. Its competing phases and elements may have used one too. Put on one zero, their energies agreed within 0.13 meV per atom in nine of ten, but about one magnetic run in fifty ended in another state."}, "notes": ["A learned potential took the relaxation's first steps, and DFT finished it. No distortion of lower symmetry was looked for, except any that an order of spins or orbitals brings, so the crystal may be unstable against one.", "The hull is built from a list of measured and predicted phases of these elements, in the same method. Most of those were relaxed by a learned potential and then loosely by DFT, which in a few left the potential's cell as it was.", "In our tests the cohesive energies of 22 transition metals missed by 0.4 eV per atom on average, and a compound carries its elements' errors in proportion.", "A label such as Fe1 counts that element's sites, in the structure's order.", "The formation energy is relative to ferromagnetic bcc Fe, fcc Al and diamond Ge.", "r²SCAN puts the magnetic metals Cr, Fe and Co too low in energy beside many of their compounds, so one that has been made can seem unstable, most of all where that element is among its competing phases. In our tests, the formation energies of CoSb, Co₂P, Zr₂Co, HfCo₂, FeGe, FeSi and Cr₃Si lay about 0.1 to 0.2 eV per atom above measured ones, but those of Pt's alloys with Cr or Fe (CrPt₃, FePt, FePt₃ and Fe₃Pt) lay about as far below.", "r²SCAN can give a metal moments that are too large, or that the real one lacks, and can choose the wrong order."], "caution": "Some of these results are doubtful; see the notes after them.", "values": {"formation_energy_eV_per_atom": -0.035, "energy_above_hull_meV_per_atom": 111, "cohesive_energy_eV_per_atom": 4.14, "band_gap_eV": 0.0, "states_at_fermi_level_per_eV_per_atom": 0.08, "unenhanced_sommerfeld_coefficient_mJ_per_K2_per_mol_of_atoms": 0.2, "density_g_per_cm3": 6.78, "volume_Å3_per_atom": 13.46, "magnetic_order": "antiferromagnetic", "kind_of_order_is_decided_in_this_method": true, "net_moment_μB_per_formula_unit": 0.0, "dimensions_of_bonding": 3, "is_polar": false, "nearest_neighbours_Å": {"Fe–Ge": 2.32, "Fe–Al": 2.39}, "neighbours": {"Fe1": "6 Ge at 2.36 to 2.64 Å, 2 Al at 2.58 and 2.68 Å and 1 Fe at 2.80 Å", "Fe2": "3 Ge (1 at 2.38, 1 at 2.42 and 1 at 2.44 Å), 5 Al at 2.39 to 2.54 Å and 2 Fe at 2.79 and 2.87 Å", "Fe3": "6 Ge at 2.32 to 2.58 Å, 2 Al at 2.48 and 2.72 Å and 2 Fe at 2.79 and 2.87 Å", "Al1": "5 Fe at 2.45 to 2.72 Å, 3 Al (1 at 2.72, 1 at 2.85 and 1 at 3.11 Å) and 3 Ge (1 at 2.74, 1 at 2.88 and 1 at 2.97 Å)", "Al2": "4 Fe at 2.39 to 2.52 Å, 4 Ge at 2.55 to 3.06 Å and 4 Al at 2.57 to 3.11 Å", "Ge1": "6 Fe at 2.42 to 2.58 Å, 2 Al at 2.55 and 2.78 Å and 1 Ge at 2.84 Å", "Ge2": "4 Fe at 2.32 to 2.59 Å, 2 Ge at 2.45 and 2.46 Å and 1 Al at 2.74 Å", "Ge3": "5 Fe at 2.38 to 2.64 Å, 1 Ge at 2.67 Å and 4 Al at 2.88 to 3.06 Å"}, "lowest_mixture_of_other_formulas": [{"formula": "Fe2Al", "space_group": "P-3m1", "share_of_atoms": 0.45, "formation_energy_eV_per_atom": -0.227, "structure_is_from": "Alexandria"}, {"formula": "Ge", "share_of_atoms": 0.375}, {"formula": "Fe3Al4", "space_group": "C2/m", "share_of_atoms": 0.175, "formation_energy_eV_per_atom": -0.251, "structure_is_by_analogy": true}], "energy_above_that_mixture_meV_per_atom": 111}, "structure": {"cell": {"a": 4.775, "b": 6.446, "c": 7.726, "alpha": 101.56, "beta": 106.86, "gamma": 100.73}, "sites": [["Fe", "2i", 0.0368, 0.2989, 0.415], ["Fe", "2i", 0.1335, 0.3215, 0.0524], ["Fe", "2i", 0.3586, 0.0198, 0.2275], ["Al", "2i", 0.0533, 0.6412, 0.2671], ["Al", "2i", 0.4084, 0.6708, 0.0491], ["Ge", "2i", 0.1821, 0.9779, 0.8848], ["Ge", "2i", 0.2745, 0.0406, 0.529], ["Ge", "2i", 0.4574, 0.5891, 0.6586]], "relaxed_in": "r²SCAN", "before_relaxation": {"source": "a guess, made by putting other elements into another crystal's structure, and relaxing or resizing it with learned potentials", "space_group": "P-1", "cell": {"a": 4.752, "b": 6.417, "c": 7.679, "alpha": 102.27, "beta": 106.85, "gamma": 100.39}, "sites": [["Fe", "2i", 0.031, 0.306, 0.4161], ["Fe", "2i", 0.1311, 0.3219, 0.0515], ["Fe", "2i", 0.3568, 0.0161, 0.2287], ["Al", "2i", 0.0497, 0.6453, 0.2644], ["Al", "2i", 0.4136, 0.671, 0.0554], ["Ge", "2i", 0.1831, 0.9749, 0.8875], ["Ge", "2i", 0.2824, 0.0572, 0.5359], ["Ge", "2i", 0.4655, 0.5928, 0.6639]]}}, "notes_on_the_results": {"notes": ["The states at the Fermi level are averaged over about 0.1 eV. Its bands overlap so little that this average may be what gives it most of them, so they and the Sommerfeld coefficient are only rough.", "Another structure of this formula, one built by analogy with a form of Fe₃Al₂Si₃, in space group P-1 too, with much the same sites, lies 7 meV per atom above the crystal.", "Against the structure on which the magnetic orders were first compared, the lowest one's relaxation strains the crystal by up to 1.4% and shifts atoms by up to 0.04 Å.", "It has no gap, as the valence and conduction bands overlap, by at least 0.16 eV."]}, "run_times": {"relaxation_and_ground_state": ["The learned potential PET-OMat, first guess at the structure, which DFT may not use (16 atoms): 8 s on 4 vCPUs (AMD EPYC).", "r²SCAN single point, 15 runs (spin-polarised): from 91 s (32 atoms, 120 k-points, light settings) to 16 min (32 atoms, 126 k-points, light settings) on 16 vCPUs, summing to 53 min.", "r²SCAN single point, 18 runs (spin-polarised, light settings): from 3.0 min (16 atoms, 252 k-points) to 17 min (32 atoms, 140 k-points) on 32 vCPUs, summing to 2.1 h.", "r²SCAN relaxation, 3 runs (spin-polarised): from 61 s (16 atoms, 168 k-points, 9 steps) to 80 s (16 atoms, 200 k-points, 8 steps) on 16 vCPUs (AMD EPYC), summing to 3.7 min.", "r²SCAN single point, 27 runs: from 12 s (16 atoms, 252 k-points, light settings) to 1.8 min (32 atoms, 252 k-points, spin-polarised) on 16 vCPUs (AMD EPYC), summing to 20 min.", "r²SCAN single point, with its SCF unconverged, 15 runs (spin-polarised, light settings): from 3.3 min (16 atoms, 252 k-points) to 9.1 min (32 atoms, 126 k-points) on 16 vCPUs, summing to 92 min.", "r²SCAN relaxation (16 atoms, 168 k-points, spin-polarised, 12 steps): 21 min on 16 vCPUs (AMD EPYC).", "r²SCAN single point with band energies, 3 runs (32 atoms, 252 k-points, spin-polarised): from 90 s (bands at 22 k-points) to 3.7 min (bands at 320 k-points) on 16 vCPUs (AMD EPYC), summing to 7.4 min.", "Together these used 121 vCPU-hours."]}}